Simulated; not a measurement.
{"formula": "NaLaFeO4", "space_group": "I4mm", "property": "magnetic ordering temperature, exchange couplings and magnons", "method": {"name": "r²SCAN linear response, with a classical Monte Carlo", "program": "The DFT code and UppASD 6.0.2"}, "notes": ["These values belong to the calculated collinear order, which may well not be the real one, and another order would have others.", "The spins are turned slightly, with all the electrons free to relax, and the energy is mapped on E = −Σ J e·e over pairs of unit vectors, so a positive J favours parallel spins.", "The response leaves out the U with which the crystal was relaxed.", "The model leaves out anisotropy, which can hold a collinear order against a small gain.", "The Curie–Weiss temperature is much rougher than an ordering temperature, and can have the wrong sign where couplings compete.", "A coupling's neighbours are the number of such pairs that an atom of its first site has, on average.", "An element's sites are numbered as they come in the structure.", "The remaining notes are on the crystal's structure and ground state.", "r²SCAN+U can choose the wrong magnetic order, or give one to a crystal that really has none."], "caution": "Some of these results are doubtful; see the notes after them.", "structure": {"cell": {"a": 3.821, "c": 11.99}, "sites": [["Na", "2a", 0, 0, 0], ["La", "2a", 0, 0, 0.2879], ["Fe", "2a", 0, 0, 0.6322], ["O", "2a", 0, 0, 0.4787], ["O", "2a", 0, 0, 0.8021], ["O", "4b", 0, 0.5, 0.1465]], "relaxed_in": "r²SCAN+U (U = 2.5 eV on Fe)", "starting_structure": "a calculated one from the Alexandria database"}, "values": {"curie_temperature_K": null, "mean_field_temperature_K": 724, "curie_weiss_temperature_K": 723, "model_keeps_the_order": false, "magnon_bandwidth_meV": null, "mean_spins_with_what_they_induce_μB": {"Fe": 3.81}, "chief_couplings": [{"pair": "Fe–Fe", "distance_Å": 3.82, "neighbours": 4, "J_meV": 57.6}, {"pair": "Fe–Fe", "distance_Å": 5.4, "neighbours": 4, "J_meV": -0.8}, {"pair": "Fe–Fe", "distance_Å": 6.58, "neighbours": 8, "J_meV": 0.15}, {"pair": "Fe–Fe", "distance_Å": 7.64, "neighbours": 4, "J_meV": -8.5}]}, "ground_state": {"method": "r²SCAN+U", "program": "dft", "energy_above_hull_meV_per_atom": 52, "magnetic_order": "ferromagnetic", "kind_of_order_is_decided_in_this_method": false}, "notes_on_the_results": {"notes": ["An oxide or a halide without a gap is often a false metal, whose couplings can be far from the real crystal's.", "In this calculation it is a metal. The moments on O1 (0.18 μB) and O3 (0.15 μB) count as induced, and not as spins. Induced moments are by Hirshfeld's partitioning.", "All of one atom's couplings add up to: Fe +187 meV. The model fades them out between 12 and 24 Å, and each sum is of the faded ones, though the chief couplings are given whole.", "Cooled in UppASD, the model ends in a spiral or canted state, 0.13 meV per spin below this order. That gain is 0.1% of the cooled state's energy. In that state the Fe–Fe pairs at 6.58 Å that are parallel in this order have a mean cosine of −0.99, and the Fe–Fe pairs at 8.51 Å that are parallel in this order have a mean cosine of −0.99.", "In a classical Monte Carlo (UppASD) the cooled state orders at 138 K, against 724 K in mean field. Since that state isn't the collinear order that was calculated, only the mean-field figure, which is nearly the same for both, is given as a value. In one direction its order has next to no stiffness, since its layers or chains are hardly coupled or since couplings cancel, and a lone layer or chain of such spins never quite orders. So the Monte Carlo's figure is only an estimate: the temperature at which the order spreads across the finite sample that was simulated, or across one of its layers. Whether and where the real crystal orders would depend on its anisotropy and on quantum fluctuations, which are left out.", "The response is on a k-mesh of 1,125 points, with a smearing of 0.1 eV.", "A metal's distant couplings converge slowly. In our test on 142 metals of up to 16 atoms, by the force theorem, a k-mesh 1.5 times as fine, with the couplings faded out by 36 Å, changed the mean-field temperature by a median 1%. It changed those stiffnesses and magnon speeds that we would give as values by a median 3%, and one in ten by over 14%, and it reversed the order's stability against small turns in 9 of the metals.", "The remaining notes are on the crystal's structure and ground state.", "The magnetic order is undecided, since the lowest states are too close to rank with confidence.", "The Fe ions lie on a symmetry axis and, by a rough count from the net moment, may have their d level partly filled, and no run started from a Jahn–Teller distortion that alternates from ion to ion. So r²SCAN+U could have missed a gap that needs such a distortion, or an order of the orbitals or charges.", "The crystal comes out as a metal with its U, which suits insulators: a U favours moments, and an order of charges or orbitals that would open a gap can be missed."]}, "run_times": {"this_property": ["r²SCAN single point (7 atoms, 147 k-points, spin-polarised, light settings): 14 s on 4 vCPUs (Intel Xeon).", "r²SCAN single point with exchange couplings (7 atoms, 1,125 k-points, spin-polarised): 3.7 min on 4 vCPUs (Intel Xeon).", "UppASD, classical Heisenberg Monte Carlo temperature scan with the model's ground state and spin waves (1 spin and 330 couplings per cell, supercells of some thousands of spins): 14 min on 2 vCPUs (AMD EPYC).", "UppASD, classical Heisenberg Monte Carlo temperature scan with the model's ground state and spin waves, repeated with runs 16 times as long (1 spin and 330 couplings per cell, supercells of some thousands of spins): 11 min on 16 vCPUs (AMD EPYC).", "Together these used 3.8 vCPU-hours."]}}